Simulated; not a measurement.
{"formula": "NaMnCl3", "space_group": "R-3", "property": "effective masses", "method": {"name": "r²SCAN+U without spin–orbit coupling or phonons, as the bare bands' conductivity masses, averaged over each edge's carriers at 300 K", "program": "The DFT code and BoltzTraP2 26.3.1"}, "notes": ["A carrier's mass is the harmonic mean over directions.", "The distance to the next band is the least at one k-point, among the states within 0.1 eV of the edge.", "The moments are held in their order, which a real crystal may have lost at 300 K. Another order, even of nearly the same energy, can halve or double a heavy mass.", "Values are capped at 50 mₑ. A heavier mass is only rough, and the interpolation's noise can make it far too light.", "These masses can depend strongly on the U, and with the same U two codes differed by a quarter in one of our tests. Real carriers in such a crystal may hop as small polarons, which are left out.", "The remaining notes are on the crystal's structure and ground state.", "In our tests on five chlorides and bromides, the gap in r²SCAN with a U was up to 1.5 eV too narrow.", "r²SCAN+U can choose the wrong magnetic order, or give one to a crystal that really has none."], "caution": "Some of these results are doubtful; see the notes after them.", "structure": {"cell": {"a": 6.601, "c": 18.607}, "sites": [["Na", "6c", 0, 0, 0.1471], ["Mn", "6c", 0, 0, 0.3405], ["Cl", "18f", 0.0111, 0.3707, 0.9222]], "relaxed_in": "r²SCAN+U (U = 1.7 eV on Mn)", "starting_structure": "a measured one from the Crystallography Open Database"}, "values": {"electron_mass_mₑ": 9.0, "electron_masses_by_direction_mₑ": {"in the ab plane": 6.0, "along c": "over 50"}, "electron_density_of_states_mass_mₑ": 15, "effective_density_of_conduction_states_at_300_K_per_cm3": 1.5e+21, "distance_to_the_next_conduction_band_of_its_spin_eV": 0.0, "hole_mass_mₑ": 7.0, "hole_masses_by_direction_mₑ": {"in the ab plane": 4.7, "along c": "over 50"}, "hole_density_of_states_mass_mₑ": 9.6, "effective_density_of_valence_states_at_300_K_per_cm3": 7.4e+20, "distance_to_the_next_valence_band_of_its_spin_eV": 0.0}, "ground_state": {"method": "r²SCAN+U", "program": "dft", "energy_above_hull_meV_per_atom": 5, "magnetic_order": "antiferromagnetic", "kind_of_order_is_decided_in_this_method": false}, "notes_on_the_results": {"notes": ["Electrons: 5.99 mₑ in the ab plane and 1700 along c, with a harmonic mean of 8.96. Their density-of-states mass, with all bands and valleys, is 15.5 mₑ. At the edge's own wavevector, the next band of its spin lies 0.09 eV higher. Among the states within 0.1 eV of the edge, that vertical distance falls to zero.", "Holes: 4.65 mₑ in the ab plane and 6500 along c, with a harmonic mean of 6.97. Their density-of-states mass, with all bands and valleys, is 9.58 mₑ. At the edge's own wavevector, the next band of its spin lies 0.31 eV lower. Among the states within 0.1 eV of the edge, that vertical distance falls to zero.", "The magnetic cell is twice as large as the crystal's primitive cell. That folds the bands, so the next band can be the same one, brought from another wavevector.", "The remaining notes are on the crystal's structure and ground state.", "The magnetic order is undecided, since the lowest states are too close to rank with confidence."], "on_the_method": {"known_error": "We have no test on magnets or on bands as narrow as its electrons' and holes', whose masses depend strongly on the functional and the U, and whose real carriers often hop as small polarons."}}, "run_times": {"this_property": ["r²SCAN+U single point with band energies, 5 runs (20 atoms, 98 k-points, spin-polarised): from 10 s (bands at 1 k-point) to 1.9 min (bands at 320 k-points) on 16 vCPUs, summing to 4.9 min.", "BoltzTraP2, band interpolation and Boltzmann transport (20 atoms, 22 bands, 194 irreducible k-points): 6 s on 4 vCPUs (AMD EPYC).", "Together these used 79 vCPU-minutes."]}}